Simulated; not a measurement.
{"formula": "AgCuVO4", "space_group": "Pnma", "property": "altermagnetism and spin splitting", "method": {"name": "r²SCAN+U (U = 3 eV on Cu and 1 eV on V)", "program": "dft", "known_error": "Its classing of a given order agreed with a second analysis for all 137 antiferromagnets in our tests, and r²SCAN overstated the largest splitting by 40% in the one metal that we set against photoemission (Yang et al., arXiv:2405.12575)."}, "notes": ["A mean splitting is over a k-mesh with points where symmetry allows no splitting, which in our tests made it typically 5% too low, and can hide most of a small one.", "The remaining notes are on the crystal's structure and ground state.", "In our tests on ten oxides and oxychlorides of divalent Cu, the gap in r²SCAN with a U missed measured ones by 0.4 eV on average, and was from 1.0 too narrow to 0.4 too wide.", "r²SCAN+U can choose the wrong magnetic order, or give one to a crystal that really has none.", "Where Cu is beyond divalent, the gap and the moments can be false: r²SCAN with a U gave both to LaCuO₃, whose films are paramagnetic metals (Wang et al., arXiv:2504.07369, 2025)."], "structure": {"cell": {"a": 9.201, "b": 6.768, "c": 5.379}, "sites": [["Ag", "4c", 0.1388, 0.25, 0.482], ["Cu", "4a", 0, 0, 0], ["V", "4c", 0.311, 0.25, 0.9404], ["O", "4c", 0.1155, 0.25, 0.9232], ["O", "4c", 0.3716, 0.25, 0.2352], ["O", "8d", 0.1236, 0.5487, 0.2831]], "relaxed_in": "r²SCAN+U (U = 3 eV on Cu and 1 eV on V)", "starting_structure": "a calculated one from the Materials Project"}, "values": {"is_altermagnet": true, "largest_spin_moment_within_a_sphere_μB": 0.7, "wave_type": "d", "mean_splitting_in_the_top_1_eV_of_filled_states_eV": 0.015, "mean_splitting_in_the_bottom_1_eV_of_empty_states_eV": 0.026, "largest_splitting_in_those_filled_states_eV": 0.114, "is_clearly_below_other_sorts_of_order": false, "best_other_order_less_best_altermagnet_meV_per_magnetic_atom": -0.4}, "measured": ["Measured: ordered moment 0.13 μB (for Cu, 0.13 K, neutron powder diffraction)."], "ground_state": {"method": "r²SCAN+U", "program": "dft", "energy_above_hull_meV_per_atom": 8, "magnetic_order": "antiferromagnetic"}, "notes_on_the_results": {"notes": ["In the calculated order, spins are opposed in all of the Cu–Cu pairs at 3.38 Å. The real crystal's pattern can be another.", "It is an altermagnet, of d-wave type. No translation or inversion takes one spin's atoms to the other's, but a twofold screw rotation does. So the two spins' bands are split, with a sign that changes across two surfaces through Γ. Of the orders that were searched, the best that isn't an altermagnet lies within 0.5 meV per Cu of it, which is too close to rank. Some planes of its magnetic atoms lie 4.6 Å apart, and with the spins reversed in every other period across those it would be no altermagnet. With no atom moved, that order lies within 0.5 meV per Cu of it, which is too close to rank. The energy that is given for the best other order counts that one too.", "The splittings leave out spin–orbit coupling, and are between each band and the same band of the other spin at its k-point. The largest splitting found in the top 1 eV of the filled states is 0.11 eV, between −0.26 and −0.14 eV from the valence top, at a point near k = (0, 0.33, 0.25). Bands are paired in order of energy, which understates a splitting where they cross. Here k is in the reciprocal axes of the conventional cell."]}, "run_times": {"this_property": ["r²SCAN+U single point, 2 runs (spin-polarised): 14 s (28 atoms, 32 k-points) and 26 s (56 atoms, 16 k-points) on 16 vCPUs (AMD EPYC)."]}}